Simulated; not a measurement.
{"formula": "PtAu2Zn7", "space_group": "P3m1", "property": "plasma frequency and Fermi velocity", "method": {"name": "r²SCAN", "program": "The DFT code and BoltzTraP2 26.3.1", "known_error": "In our tests on 28 metals, its plasma frequencies missed the measured ones by 13% in the median and were mostly too high, most of all in the magnets Fe and FeSn, at 1.7 and 2.6 times the measured."}, "notes": ["BoltzTraP2 interpolated the bands from 362 irreducible k-points. The sums over the Fermi surface are at 300 K, without spin–orbit coupling. The plasma frequency is Drude's, unscreened. All electrons are taken to have one mean free path λ, which isn't calculated. Correlations that make electrons heavier are left out."], "values": {"plasma_frequency_eV": 7.08, "rms_fermi_velocity_1e5_m_per_s": 11.0, "resistivity_times_mean_free_path_1e-16_ohm_m2": 11.4, "lowest_plasma_frequency_eV": 6.19, "highest_plasma_frequency_eV": 7.48, "resistivity_times_mean_free_path_along_best_axis_1e-16_ohm_m2": 10.1, "resistivity_times_mean_free_path_along_worst_axis_1e-16_ohm_m2": 15.1}, "structure": {"cell": {"a": 4.285, "c": 10.422}, "sites": [["Pt", "1a", 0, 0, 0], ["Au", "1b", "1/3", "2/3", 0.3485], ["Au", "1c", "2/3", "1/3", 0.6877], ["Zn", "1a", 0, 0, 0.2491], ["Zn", "1a", 0, 0, 0.7513], ["Zn", "1b", "1/3", "2/3", 0.1048], ["Zn", "1b", "1/3", "2/3", 0.5936], ["Zn", "1b", "1/3", "2/3", 0.8565], ["Zn", "1c", "2/3", "1/3", 0.4343], ["Zn", "1c", "2/3", "1/3", 0.9712]], "relaxed_in": "r²SCAN", "starting_structure": "a calculated one from the Alexandria database"}, "ground_state": {"method": "r²SCAN", "program": "dft", "energy_above_hull_meV_per_atom": 50, "magnetic_order": "none"}, "notes_on_the_results": {"notes": ["The plasma frequency is 7.48 eV in the ab plane and 6.19 along c, with a root mean square of 7.08. On their own k-mesh, these sums have 0.26 states per eV and atom at the Fermi level.", "The resistivity times λ is 10.1 × 10⁻¹⁶ Ω m² in the ab plane and 15.1 along c, with a harmonic mean of 11.4."]}, "run_times": {"this_property": ["r²SCAN single point with band energies (10 atoms, 243 k-points, bands at 68 k-points): 25 s on 4 vCPUs (AMD EPYC).", "r²SCAN single point with band energies, 4 runs (10 atoms, 243 k-points): from 14 s (bands at 165 k-points) to 39 s (bands at 320 k-points) on 16 vCPUs (AMD EPYC), summing to 1.7 min.", "BoltzTraP2, band interpolation and Boltzmann transport, 3 runs (10 atoms, 7 bands): from 11 s (165 irreducible k-points) to 21 s (362 irreducible k-points) on 4 vCPUs (AMD EPYC), summing to 46 s.", "Together these used 32 vCPU-minutes."]}}